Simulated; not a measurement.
{"formula": "CaCo2GeC", "space_group": "Cmcm", "property": "band gap", "method": {"name": "HSE06, without phonons or spin–orbit coupling", "program": "dft", "known_error": "In our tests HSE06 closed several narrow gaps, of up to 0.3 eV, and an optical one of 0.75 eV. A zero can also be false where the real crystal has a lower symmetry."}, "notes": ["The remaining notes are on the crystal's structure and ground state.", "r²SCAN puts the magnetic metals Cr, Fe and Co too low in energy beside many of their compounds, so one that has been made can seem unstable, most of all where that element is among its competing phases."], "values": {"band_gap_eV": 0.0}, "structure": {"cell": {"a": 3.847, "b": 10.383, "c": 6.782}, "sites": [["Ca", "4c", 0, 0.4495, 0.25], ["Co", "8f", 0, 0.1604, 0.0589], ["Ge", "4c", 0, 0.7294, 0.25], ["C", "4a", 0, 0, 0]], "relaxed_in": "r²SCAN", "starting_structure": "a calculated one from the Alexandria database"}, "ground_state": {"method": "r²SCAN", "program": "dft", "energy_above_hull_meV_per_atom": 96, "band_gap_eV": 0.0, "magnetic_order": "none"}, "run_times": {"this_property": ["HSE06 single point with band energies (10 atoms, 108 k-points, bands at 13 k-points): 31 s on 16 vCPUs (AMD EPYC)."]}}